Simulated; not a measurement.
{"formula": "Hg3CdS4", "space_group": "I-42m", "property": "point defect", "of": {"defect": "interstitial H"}, "method": {"name": "HSE06 supercell at one k-point, with the atoms held where r²SCAN+rVV10 left them after a search in PBEsol, and corrected for its size", "program": "VASP 6.6.1, with our DFT code for the band gap and the permittivities, and pydefect 0.10.1 for the correction", "known_error": "Hydrogen's levels were 0.09 eV from measured ones on average in eight semiconductors."}, "notes": ["Charges from +1 to −1 were calculated, in a supercell of 48 atoms whose images lie 11.0 Å apart. There, at one mean-value k-point, away from Γ, VASP relaxed eleven defect structures with PBEsol, and then, with r²SCAN+rVV10, the best at each charge that the defect held. A relaxation stops, often at its first step in the second functional, once it is predicted to gain under 4 meV more in the first or 8 meV in the second, and that gain is counted. One that runs out of steps may have up to 50 meV left. The size correction (after Kumagai and Oba) uses a static permittivity of 18.3 to 18.4 by axis, from our DFT code's perturbation theory with r²SCAN. That functional gives this crystal a direct gap of only 0.24 eV, so the permittivity is a rough one, from a coarse k-mesh that avoids the points of high symmetry.", "A shallow level's depth isn't the hybrid's own, since the model takes its mass and permittivity from the study in r²SCAN.", "The remaining notes are on the crystal's structure and ground state.", "The ground state's two gaps alone don't show whether spin–orbit coupling has inverted the bands."], "caution": "Some of these results are doubtful; see the notes after them.", "values": {"host_band_gap_eV": 0.82, "stable_charges": [1, 0], "transition_levels": [{"charges": "+1/0", "above_valence_band_eV": 0.82, "below_conduction_band_eV": 0.0, "kind": "shallow donor"}]}, "structure": {"cell": {"a": 5.883, "c": 11.767}, "sites": [["Hg", "2a", 0, 0, 0], ["Hg", "4d", 0, 0.5, 0.25], ["Cd", "2b", 0, 0, 0.5], ["S", "8i", 0.2484, 0.2484, 0.3758]], "relaxed_in": "r²SCAN+rVV10", "starting_structure": "a calculated one from the Alexandria database"}, "ground_state": {"method": "r²SCAN+rVV10", "program": "our DFT code", "energy_above_hull_meV_per_atom": 35, "magnetic_order": "none"}, "notes_on_the_results": {"notes": ["VASP then ran HSE06 on two of the defect's structures and on the perfect cell, with the atoms held. Those are the states that were stable in r²SCAN or might become so, and the hybrid hasn't tested any other charge. The valence-band top is the perfect cell's highest level, moved by r²SCAN's step from its k-point to the true top, and the gap of 0.8 eV is HSE06's by our DFT code. These values leave out spin–orbit coupling, which narrows the ground state's gap by 0.05 eV.", "As the Fermi level rises through the gap, the defect's charge goes from +1 to 0. (+1/0) is shallow: no deeper state of its electron was found, and a hydrogen-like model with a calculated band mass of 0.07 free-electron masses binds it by under 0.01 eV. No negative state was found to be stable in the gap.", "Counting from the valence-band top, the study from r²SCAN+rVV10's energies, in the same gap, has (+1/0) shallow, under 0.01 eV from the conduction-band bottom by a hydrogen-like model.", "At a charge of +1, it has 1 S at 1.36 Å, and one Hg atom has moved 0.8 Å away from it.", "In HSE06 some of the charge is in a band at a charge of 0, so that state is left out.", "These further numbers aren't settled. A state at a charge of 0 isn't counted, since some of the charge is in a band. If it is counted, then by HSE06's own states, at +1 and 0, (+1/0) lies 1.21 eV inside the conduction band. The energy of so spread an electron depends on the cell. At its one k-point, the perfect crystal's lowest empty level lies 1.40 eV above the conduction-band bottom, and the electron gains up to 0.11 eV by exchange with itself.", "Only its likeliest places were calculated, so a lower one may have been missed. With so narrow a gap in r²SCAN the bands are far from parabolic, so the band mass is rough, and so is a shallow level's depth. Only the nearest neighbours are listed, so longer bonds may be left out.", "The remaining notes are on the crystal's structure and ground state.", "In r²SCAN+rVV10, a gap as narrow as this crystal's is often half the real one, or less."]}, "run_times": {"this_property": ["Our DFT code, r²SCAN single point, 2 runs (8 atoms): 7 s (200 k-points) and 10 s (75 k-points) on 4 vCPUs.", "Our DFT code, r²SCAN single point with band energies, 3 runs (8 atoms): from 7 s (147 k-points, bands at 3 k-points) to 22 s (147 k-points, bands at 70 k-points) on 4 vCPUs, summing to 37 s.", "Our DFT code, HSE06 single point (8 atoms, 75 k-points): 35 s on 16 vCPUs (AMD EPYC).", "Our DFT code, HSE06 single point with band energies (8 atoms, 75 k-points, bands at 3 k-points): 58 s on 16 vCPUs (AMD EPYC).", "Our DFT code, r²SCAN DFPT permittivity and Born charges with their ground state (8 atoms, 75 k-points): 9.1 min on 4 vCPUs (AMD EPYC).", "Our DFT code, r²SCAN DFPT Γ-point phonons with their ground state (8 atoms, 75 k-points): 7.1 min on 16 vCPUs (AMD EPYC).", "pydefect, finite-size charge corrections, 13 runs: 2 to 3 s each on 4 vCPUs (AMD EPYC), summing to 30 s.", "Its runs, timed or not, include those on the perfect crystal, and the semilocal search for the defect's structures."]}}